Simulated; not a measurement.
{"formula": "ZrTiO4", "space_group": "P2/c", "property": "point defect", "of": {"defect": "Zr on Ti's site"}, "method": {"name": "r²SCAN supercell at one k-point, searched from several starting structures in PBEsol, relaxed in VASP, given its energies by single points in our DFT code, corrected for its size, and set against HSE06's band edges", "program": "VASP 6.6.1 for the supercells' structures, with our DFT code for their energies, our DFT code for the band edges and the permittivity, and pydefect 0.10.1 for the correction", "known_error": "This sort of defect wasn't checked systematically, but donors' levels deeper than 0.1 eV were 0.4 eV from measured ones on average, and anion vacancies' 0.6 eV; formation energies were 0.5 eV off for Schottky and Frenkel pairs, nearly all in halides, and a like calculation of neutral oxygen vacancies was 0.8 eV off. All those tests but the oxygen vacancies' had VASP's energies for the supercells, and not our DFT code's. The cells weren't relaxed again in our DFT code, which would usually change the energies only slightly."}, "notes": ["Charges from +2 to −2 were calculated, in a supercell of 96 atoms whose images lie 10.4 Å apart. There, at one mean-value k-point, away from Γ, VASP relaxed 16 defect structures with PBEsol, and then, with r²SCAN, the best at each charge that the defect held. A relaxation stops, often at its first step in the second functional, once it is predicted to gain under 4 meV more in the first or 8 meV in the second, and that gain is counted. One that runs out of steps may have up to 50 meV left. The size correction (after Kumagai and Oba) uses a static permittivity of 20 to 43 by axis.", "Where Zr has a partly filled d or f shell, its levels are less sure, since r²SCAN misplaces such a shell.", "The remaining notes are on the crystal's structure and ground state.", "In a wide-gap oxide of Ti, V, Nb, Ta, Mo or W, the gap in r²SCAN is typically 0 to 15% below the measured edge of absorption, by our tests."], "structure": {"cell": {"a": 4.901, "b": 5.186, "c": 5.047, "beta": 97.34}, "sites": [["Zr", "2e", 0, 0.237, 0.25], ["Ti", "2f", 0.5, 0.6948, 0.25], ["O", "4g", 0.239, 0.0776, 0.5915], ["O", "4g", 0.2558, 0.4355, 0.9941]], "relaxed_in": "r²SCAN", "starting_structure": "a calculated one from the Alexandria database"}, "values": {"host_band_gap_eV": 4.74, "stable_charges": [2, 0], "transition_levels": [{"charges": "+2/0", "above_valence_band_eV": 0.58, "below_conduction_band_eV": 4.17}], "formation_energy_with_fermi_level_at_valence_band_top_eV": {"+2": null, "0": 0.68}, "formation_energy_with_fermi_level_in_mid_gap_eV": 0.68, "growth_for_these_energies": {"favours_the_defect": "most", "chemical_potentials_from_elements_at_0_K_eV": {"Zr": -9.03, "Ti": -7.78}, "in_equilibrium_with": ["solid TiO₂ from the Materials Project", "solid ZrO₂ from the Materials Project"]}}, "ground_state": {"method": "r²SCAN", "program": "our DFT code", "energy_above_hull_meV_per_atom": 5, "magnetic_order": "none"}, "notes_on_the_results": {"notes": ["Aligned by the mean electrostatic potential, HSE06's valence-band top lies 0.70 eV below r²SCAN's, and its conduction-band bottom 0.58 eV above r²SCAN's, whose gap is 3.46 eV with the supercell's settings. Unless it is said below, a deep level stays put while those edges move, so its depth changes by that edge's shift.", "The formation energies and levels are from single points in our DFT code with r²SCAN, at the same k-point, on the structures that VASP relaxed: the perfect cell's and the defect's at charges of +2 and 0, and also as the trapped hole distorts it. The elements' energies are our DFT code's too, as the chemical potentials are. The structures, the spins, the orbitals that decide which states count and the relaxation that follows a capture are VASP's. So are r²SCAN's own gap and band edges above, and the energy by which the perfect crystal traps a carrier, which therefore compares only roughly with the energies here.", "The level (+2/0) takes more than one electron at once (negative U), and there the charge +1 lies 0.11 eV higher with its hole self-trapped (and its self-interaction taken out).", "At a charge of 0, it has 6 O at 1.97 to 2.21 Å, where Ti had 6 O at 1.85 to 2.12 Å. At a charge of +2, it has 7 O at 1.94 to 2.30 Å, where Ti had 6 O at 1.85 to 2.12 Å, and lies 0.4 Å off the site, and 2 O atoms have moved 0.6 to 0.8 Å off their sites, and two O have formed a bond of 1.49 Å.", "These energies put the crystal 5 meV per atom above its competing phases of other formulas, which is within the functional's error, so it is taken as level with them, which narrows the chemical potentials' range or fixes them.", "The following capture's numbers are only for information, and aren't settled, since one of its two states is never stable. At a charge of +1 the defect can capture an electron from the conduction-band bottom, which frees 4.28 eV. The atoms then move, by 2.0 amu^½ Å in mass-weighted distance, and give 0.96 eV to phonons, so the emission peaks at 3.32 eV. Of that relaxation, 0.25 eV is the correction for the cell's size, mostly for the ions' polarisation beyond it. The motion and its forces are only those within the cell. By the forces that set off that motion, the phonons' mean energy is 59 meV, and so the Huang–Rhys factor is 16. That makes the band 0.56 eV wide at half its height in the cold, and 0.62 eV at 300 K. The two states' parabolas cross 2.9 eV up, which is the classical barrier to capture without light. Any error in HSE06's gap passes into these energies. This capture is at the level (+1/0), 0.46 eV above the valence-band top and 4.28 eV below the conduction-band bottom. That isn't among the levels above, since the state at a charge of +1 misses being stable by 0.11 eV where it comes nearest. In that state the hole traps itself. 62% of its orbital is on one O, with 6% on another O nearby. The first O's bond to Ti, of 1.85 Å, lengthens by 0.15 Å, and its 2 bonds to Zr, of 2.13 to 2.20 Å, lengthen by between 0.07 and 0.11 Å.", "With the Fermi level at the valence-band top, the formation energy is 0.22 eV at a charge of +1. By these runs that charge is never stable.", "O₂ is taken as no richer than at 1000 K and 1 bar, and all else is at 0 K. With the Fermi level near enough to the valence-band top its energy is below zero, so it would form until it had pushed the Fermi level back.", "The level (+2/0) lies inside r²SCAN's own valence band, and would leave the gap if it moved with that edge to HSE06's. By this method, but for the move of the valence-band top to HSE06's, the last hole at a charge of +2 is bound hardly more deeply, if at all, than one that traps itself in the perfect crystal, which gains 0.42 eV with its self-interaction avoided. So it may belong or pass to the host, and that charge may not be stable. An electron that might trap itself beside it wasn't sought. This Zr has no valence electron left to give once the defect's charge is 0, so at +2 the further holes are on the host's atoms. Only the nearest neighbours are listed, so longer bonds may be left out. In such a compound of Ti, HSE06's gap may be too wide as well as too narrow, and the levels' depths err with it. The edges' error also passes into the formation energies of charged states, and of those with a shallow or localised carrier.", "With two or more holes, this defect may have a lower structure than the search found, since the atoms around it can then bond or move in more ways than were tried. So the values that this is likeliest to change aren't given, and the others are for the structures that were found."]}, "run_times": {"this_property": ["Our DFT code, r²SCAN single point (12 atoms, 90 k-points): 8 s on 4 vCPUs (AMD EPYC).", "Our DFT code, HSE06 single point with band energies (12 atoms, 40 k-points, bands at 6 k-points): 50 s on 16 vCPUs (AMD EPYC).", "Our DFT code, r²SCAN single point with band energies (12 atoms, 160 k-points, bands at 4 k-points): 12 s on 4 vCPUs (AMD EPYC).", "Our DFT code, r²SCAN DFPT Γ-point phonons, permittivity and Born charges with their ground state (12 atoms, 90 k-points, further k-points of its own for the field's response): 20 s on 16 vCPUs (AMD EPYC).", "pydefect, finite-size charge corrections, 20 runs: 3 to 7 s each on 4 vCPUs (AMD EPYC), summing to 71 s.", "Our DFT code, r²SCAN single point, 4 runs (96 atoms, 1 k-point): from 34 s to 39 s (charged cell) on 4 vCPUs (Intel Xeon), summing to 2.4 min.", "Our DFT code, r²SCAN single point with band energies (12 atoms, 160 k-points, bands at 18 k-points): 25 s on 4 vCPUs (Intel Xeon).", "Its runs, timed or not, include those on the perfect crystal, and any on an element, but not those behind its hull of competing phases."]}}